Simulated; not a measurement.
{"formula": "La6SnAs2Te3", "space_group": "C2/m", "property": "Mössbauer parameters", "of": {"nucleus": "119Sn"}, "method": {"name": "r²SCAN+rVV10", "program": "dft", "known_error": "In our tests its isomer shifts missed 27 measured ones by 0.12 mm/s on average, and its splittings were typically a quarter off, and too large for tin(II)."}, "notes": ["The parameters are for atoms at rest. Velocities are for the γ ray of 23.87 keV. The splitting has the sign of eQVzz, for the excited level's tabulated quadrupole moment Q of −132 mb (Stone, IAEA, INDC(NDS)-0833, 2021).", "The isomer shift is against CaSnO₃ or SnO₂, from the density at the nucleus by a straight line that is fitted to the measured shifts of 27 sites. How well it ranks similar crystals hasn't been tested.", "Spin–orbit coupling is left out, which can move the gradients at and beside Sn and Te. In our tests it moved some heavy elements' by next to nothing, and Bi's in Bi₂Se₃ by over half."], "structure": {"cell": {"a": 19.766, "b": 4.502, "c": 9.076, "beta": 104.02}, "sites": [["La", "4i", 0.1653, 0, 0.1002], ["La", "4i", 0.1725, 0, 0.5695], ["La", "4i", 0.4932, 0, 0.7524], ["Sn", "2a", 0, 0, 0], ["As", "4i", 0.3314, 0, 0.6637], ["Te", "2c", 0, 0, 0.5], ["Te", "4i", 0.3346, 0, 0.1682]], "relaxed_in": "r²SCAN+rVV10", "starting_structure": "a calculated one from the Alexandria database"}, "values": {"sites": {"Sn": {"isomer_shift_mm_per_s": 2.0, "quadrupole_splitting_mm_per_s": -0.14, "Vzz_1e21_V_per_m2": 1.68, "asymmetry": 0.14, "Vzz_axis": "at 57° to its shortest bond (to La)"}}}, "ground_state": {"method": "r²SCAN+rVV10", "program": "dft", "energy_above_hull_meV_per_atom": 10, "magnetic_order": "none"}, "notes_on_the_results": {"notes": ["By Löwdin's projections, Sn's valence shell holds 1.38 s and 3.24 p electrons, of which the p orbital along the axis of Vzz holds 1.09 electrons, and the two across it 1.07 each on average. These counts move charge from anions to cations, so they compare only between sites with like neighbours, and to about 0.03 electron. In our tests an imbalance of under 0.2 electron followed the gradient poorly. In a few test crystals an s electron was worth about +3.6 mm/s of shift, and a p electron −0.4."]}, "run_times": {"this_property": ["r²SCAN+rVV10 single point with electric field gradients, 2 runs (12 atoms): 26 s (270 k-points) and 46 s (525 k-points) on 16 vCPUs (AMD EPYC).", "r²SCAN+rVV10 single point (12 atoms, 270 k-points): 35 s on 16 vCPUs (AMD EPYC).", "Together these used 29 vCPU-minutes."]}}